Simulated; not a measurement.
{"formula": "Rh5In6", "space_group": "Immm", "property": "plasma frequency and Fermi velocity", "method": {"name": "r²SCAN", "program": "The DFT code and BoltzTraP2 26.3.1", "known_error": "In our tests on 28 metals, its plasma frequencies missed the measured ones by 13% in the median and were mostly too high, most of all in the magnets Fe and FeSn, at 1.7 and 2.6 times the measured."}, "notes": ["BoltzTraP2 interpolated the bands from 3306 irreducible k-points. The sums over the Fermi surface are at 300 K, without spin–orbit coupling. The plasma frequency is Drude's, unscreened. All electrons are taken to have one mean free path λ, which isn't calculated. Correlations that make electrons heavier are left out."], "structure": {"cell": {"a": 4.544, "b": 6.259, "c": 13.631}, "sites": [["Rh", "2a", 0, 0, 0], ["Rh", "4i", 0, 0, 0.3291], ["Rh", "4j", 0.5, 0, 0.1629], ["In", "4h", 0, 0.2389, 0.5], ["In", "8l", 0, 0.2558, 0.1633]], "relaxed_in": "r²SCAN", "starting_structure": "a calculated one from the Alexandria database"}, "values": {"plasma_frequency_eV": 3.89, "rms_fermi_velocity_1e5_m_per_s": 5.2, "resistivity_times_mean_free_path_1e-16_ohm_m2": 18.9, "lowest_plasma_frequency_eV": 3.21, "highest_plasma_frequency_eV": 4.93, "resistivity_times_mean_free_path_along_best_axis_1e-16_ohm_m2": 11.3, "resistivity_times_mean_free_path_along_worst_axis_1e-16_ohm_m2": 29.3}, "ground_state": {"method": "r²SCAN", "program": "dft", "energy_above_hull_meV_per_atom": 6, "magnetic_order": "none"}, "notes_on_the_results": {"notes": ["The plasma frequency is 4.93 eV along a, 3.27 along c and 3.21 along b, with a root mean square of 3.89. On their own k-mesh, these sums have 0.38 states per eV and atom at the Fermi level.", "The resistivity times λ is 11.3 × 10⁻¹⁶ Ω m² along a, 28.0 along c and 29.3 along b, with a harmonic mean of 18.9.", "The remaining notes are on the crystal's structure and ground state.", "The crystal lies 6 meV per atom above another structure of this formula, one from our own calculations in space group P-3m1."]}, "run_times": {"this_property": ["r²SCAN single point with band energies, 11 runs (11 atoms, 240 k-points): from 10 s (bands at 77 k-points) to 44 s (bands at 1,102 k-points) on 16 vCPUs, summing to 4.7 min.", "BoltzTraP2, band interpolation and Boltzmann transport, 4 runs (11 atoms, 6 bands): from 5 s (77 irreducible k-points) to 14 s (1,178 irreducible k-points) on 4 vCPUs (AMD EPYC), summing to 32 s.", "BoltzTraP2, band interpolation and Boltzmann transport (11 atoms, 6 bands, 3,306 irreducible k-points): 45 s on 32 vCPUs (AMD EPYC).", "Together these used 1.7 vCPU-hours."]}}